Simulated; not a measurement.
{"formula": "CaCo3Rh3As4", "space_group": "P-6m2", "property": "orbital make-up of the electronic states", "method": {"name": "r²SCAN, with Löwdin's projections of the states", "program": "our DFT code", "known_error": "In our tests on 61 crystals, our DFT code and VASP agreed within 0.05 eV on a centre and 1 point on a share nine times in ten, but another choice of orbitals often changes a share by 10 to 60% of itself, and typically moves a centre by 0.1 eV, or by 0.3 for an early metal's d and 0.7 for a metal's p."}, "notes": ["Our DFT code projects the states on free atoms' orbitals, made orthogonal by Löwdin's method, and our own script averages over energy, so counts and shares are approximate.", "A shell's centre is the mean energy of the middle 80% of its filled states, over all its element's atoms, and its marks are the means around their 10% and 90% points. Its count includes its share of the bonds, so a formally empty shell has one too.", "Energies are from the Fermi level, and states are counted down to −12 eV, or −17 for As 4s and As 4p. A shell may have gaps between its marks, so its centre is a mean and needn't be a level. Weight in a distant band can pull a mark far out, and the centre too.", "Densities of states are of both spins, and are converged to about 5%, except beside narrow peaks and in dips. Those at the Fermi level are averaged over about 0.1 eV, so beside a steep edge they take in its tail.", "The rest of the states lies in shells that aren't named, such as most elements' outer s, or in no orbital, as between the atoms. Most metals' empty p shells aren't projected on, so their neighbours' counts and shares take in part of that weight.", "The empty d shell of Ca is projected on for the shares, and not for the counts.", "The d shell of Ca is wide enough to take in part of the neighbours' states, so its weight at the Fermi level can be too high.", "The remaining notes are on the crystal's structure and ground state.", "r²SCAN puts the magnetic metals Cr, Fe and Co too low in energy beside many of their compounds, so one that has been made can seem unstable, most of all where that element is among its competing phases.", "A non-collinear magnetic order, of which none was calculated, may be lower.", "r²SCAN can give a metal moments that are too large, or that the real one lacks, and can choose the wrong order."], "caution": "The crystal's structure or ground state is in some doubt; see the notes after the results.", "values": {"filled_shells": {"Co 3d": {"electrons_per_atom": 7.9, "centre_eV": -2.14, "lower_mark_eV": -4.3, "upper_mark_eV": -0.8}, "Rh 4d": {"electrons_per_atom": 8.3, "centre_eV": -2.98, "lower_mark_eV": -5.6, "upper_mark_eV": -1.0}, "As 4s": {"electrons_per_atom": 1.6, "centre_eV": -12.38, "lower_mark_eV": -13.4, "upper_mark_eV": -7.9}, "As 4p": {"electrons_per_atom": 3.7, "centre_eV": -4.75, "lower_mark_eV": -6.8, "upper_mark_eV": -1.6}}, "states_at_the_fermi_level_per_eV_per_atom": 0.41, "mean_states_per_eV_per_atom_in_ranges_from_the_fermi_level": {"−1.5 to 0 eV": 0.88, "−0.3 to 0 eV": 0.41, "0 to 0.3 eV": 0.31, "0 to 1.5 eV": 0.52}, "shares_at_the_fermi_level_percent": {"Co 3d": 34, "Rh 4d": 30, "As 4p": 25, "Ca 3d": 4, "As 4s": 1, "the rest": 5}, "states_at_the_fermi_level_per_eV_per_atom_of_its_element": {"Ca 3d": 0.2, "Co 3d": 0.52, "Rh 4d": 0.45, "As 4s": 0.012, "As 4p": 0.29}}, "structure": {"cell": {"a": 7.01, "c": 3.765}, "sites": [["Ca", "1a", 0, 0, 0], ["Co", "3k", 0.2057, 0.7943, 0.5], ["Rh", "3j", 0.5322, 0.4678, 0], ["As", "1c", "1/3", "2/3", 0], ["As", "3k", 0.8178, 0.1822, 0.5]], "relaxed_in": "r²SCAN", "starting_structure": "a calculated one from the Open Quantum Materials Database"}, "ground_state": {"method": "r²SCAN", "program": "our DFT code", "energy_above_hull_meV_per_atom": 41, "magnetic_order": "antiferromagnetic"}, "notes_on_the_results": {"notes": ["Within 1.5 eV of the Fermi level the density of states, per eV and atom and averaged over about 0.1 eV, is highest (1.60) at −1.15 eV. Within 1.5 eV of the Fermi level it is lowest (0.18) at +0.25 eV.", "The remaining notes are on the crystal's structure and ground state.", "In its magnetic order, a distortion shifts atoms by up to 0.01 Å, which is averaged out in the structure that is given."]}, "run_times": {"this_property": ["Our DFT code, r²SCAN single point with density of states, 2 runs (22 atoms, 6×6×6 k-mesh, 11×11×11 k-mesh for the density of states, spin-polarised): 19 to 20 min each on 16 vCPUs (Intel Xeon).", "Of these, the runs added for the analysis of the shells (methods run: r²SCAN) used 5.4 vCPU-hours.", "Of these, the runs added for the analysis of the Fermi level (methods run: r²SCAN) used 5.0 vCPU-hours.", "A calculation may also rest on runs that weren't added for it."]}}